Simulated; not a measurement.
{"series": "Exchange of H in SiH2(NHtBu)2 with a co-reactant, in the gas", "what_changes": "the co-reactant", "about": "These values are gathered from the members' own records, and the series may have further members that aren't given here. A pair of members is compared in the methods that have both. The methods disagree on it if two put it in opposite orders, each by more than any stated margin, and it's otherwise too close to tell if one is within that margin. Signs are counted likewise. A percentage is null where the mean size is within the margin. Agreement between methods doesn't show that they're right.", "quantities": [{"quantity": "the reaction's enthalpy at 298 K, in kJ/mol", "methods_and_checks": ["Single points, in Gaussian bases, on PBE0-D3(BJ) structures, with shared vibrational and spin–orbit terms. CCSD(T) is in a triple-zeta basis, with MP2's correction to quadruple zeta. A member may never have been made. The check that follows covers only the members that are marked as within it. On 30 measured exchange enthalpies (nearly all the mean, per ligand, of replacing all of a centre's halides, methyls or hydrides with HF or water), ωB97M-V is off by a mean of 5 kJ/mol (11%), and passes the marks that were set beforehand."], "members": [{"member": "HF, which leaves F on the centre and gives H–H", "note": "It's within the check.", "ωB97M-V": -149.9, "PBE0-D3(BJ)": -139.2, "r²SCAN-D4": -156.5, "ωB97M(2)": -148.2, "CCSD(T)": -150.1}, {"member": "NH3, which leaves NH2 on the centre and gives H–H", "note": "It's within the check.", "ωB97M-V": -56.7, "PBE0-D3(BJ)": -51.2, "r²SCAN-D4": -58.7, "ωB97M(2)": -55.5, "CCSD(T)": -57.4}, {"member": "H2O, which leaves OH on the centre and gives H–H", "note": "It's within the check.", "ωB97M-V": -101.3, "PBE0-D3(BJ)": -93.1, "r²SCAN-D4": -106.4, "ωB97M(2)": -100.6, "CCSD(T)": -102.6}], "agreement": {"margin": 4.0, "all methods": {"on_each_member's_sign": {"agree": 3, "disagree": 0}, "on_each_pair's_order": {"agree": 3, "disagree": 0}}, "PBE0-D3(BJ) against ωB97M-V": {"on_each_member's_sign": {"agree": 3, "disagree": 0}, "on_each_pair's_order": {"agree": 3, "disagree": 0}, "mean_difference": 8.13, "mean_absolute_difference_as_percent_of_the_mean_size": 7.9, "mean_absolute_difference_in_changes_between_members_as_percent_of_their_mean_size": 5.6}, "r²SCAN-D4 against ωB97M-V": {"on_each_member's_sign": {"agree": 3, "disagree": 0}, "on_each_pair's_order": {"agree": 3, "disagree": 0}, "mean_difference": -4.57, "mean_absolute_difference_as_percent_of_the_mean_size": 4.4, "mean_absolute_difference_in_changes_between_members_as_percent_of_their_mean_size": 4.9}, "ωB97M(2) against ωB97M-V": {"on_each_member's_sign": {"agree": 3, "disagree": 0}, "on_each_pair's_order": {"agree": 3, "disagree": 0}, "mean_difference": 1.2, "mean_absolute_difference_as_percent_of_the_mean_size": 1.2, "mean_absolute_difference_in_changes_between_members_as_percent_of_their_mean_size": 1.1}, "CCSD(T) against ωB97M-V": {"on_each_member's_sign": {"agree": 3, "disagree": 0}, "on_each_pair's_order": {"agree": 3, "disagree": 0}, "mean_difference": -0.733, "mean_absolute_difference_as_percent_of_the_mean_size": 0.7, "mean_absolute_difference_in_changes_between_members_as_percent_of_their_mean_size": 1.2}}}, {"quantity": "the saddle point's enthalpy over the separate reactants at 298 K, in kJ/mol", "methods_and_checks": ["Single points, in Gaussian bases, on PBE0-D3(BJ) structures, with shared vibrational and spin–orbit terms. CCSD(T) is in a triple-zeta basis, with MP2's correction to quadruple zeta. A member may never have been made. The check that follows covers only the members that are marked as within it. A check on 9 measured activation energies (of β-hydride elimination from alkyls of B, Al and Ga, and of the decay of SiH4, Si2H6 and GeH4) missed its marks, as only 5 gave a saddle in PBE0. With ωB97M-V added for such saddles, 9 of the same cases give one, and ωB97M-V is off by a mean of 10 kJ/mol (6.3%), and most on Si2H6, whose saddle lies under its products. Its changes between like molecules are 83% off, and too few are clear for a verdict. Any complex of the two reactants isn't calculated here. Where a Lewis acid meets a base such as NH3 or H2O, the barrier from their complex can be higher by 100 kJ/mol or more."], "members": [{"member": "HF, which leaves F on the centre and gives H–H", "ωB97M-V": 103.9, "PBE0-D3(BJ)": 98.4, "r²SCAN-D4": 86.4, "ωB97M(2)": 110.2, "CCSD(T)": 115.6}, {"member": "NH3, which leaves NH2 on the centre and gives H–H", "ωB97M-V": 134.2, "PBE0-D3(BJ)": 120.3, "r²SCAN-D4": 119.8, "ωB97M(2)": 139.1, "CCSD(T)": 140.6}, {"member": "H2O, which leaves OH on the centre and gives H–H", "ωB97M-V": 119.2, "PBE0-D3(BJ)": 111.3, "r²SCAN-D4": 105.7, "ωB97M(2)": 124.2, "CCSD(T)": 126.4}], "agreement": {"margin": 4.0, "all methods": {"on_each_member's_sign": {"agree": 3, "disagree": 0}, "on_each_pair's_order": {"agree": 3, "disagree": 0}}, "PBE0-D3(BJ) against ωB97M-V": {"on_each_member's_sign": {"agree": 3, "disagree": 0}, "on_each_pair's_order": {"agree": 3, "disagree": 0}, "mean_difference": -9.1, "mean_absolute_difference_as_percent_of_the_mean_size": 7.6, "mean_absolute_difference_in_changes_between_members_as_percent_of_their_mean_size": 27.7}, "r²SCAN-D4 against ωB97M-V": {"on_each_member's_sign": {"agree": 3, "disagree": 0}, "on_each_pair's_order": {"agree": 3, "disagree": 0}, "mean_difference": -15.1, "mean_absolute_difference_as_percent_of_the_mean_size": 12.7, "mean_absolute_difference_in_changes_between_members_as_percent_of_their_mean_size": 13.2}, "ωB97M(2) against ωB97M-V": {"on_each_member's_sign": {"agree": 3, "disagree": 0}, "on_each_pair's_order": {"agree": 3, "disagree": 0}, "mean_difference": 5.4, "mean_absolute_difference_as_percent_of_the_mean_size": 4.5, "mean_absolute_difference_in_changes_between_members_as_percent_of_their_mean_size": 4.6}, "CCSD(T) against ωB97M-V": {"on_each_member's_sign": {"agree": 3, "disagree": 0}, "on_each_pair's_order": {"agree": 3, "disagree": 0}, "mean_difference": 8.43, "mean_absolute_difference_as_percent_of_the_mean_size": 7.1, "mean_absolute_difference_in_changes_between_members_as_percent_of_their_mean_size": 17.5}}}]}